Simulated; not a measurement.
{"formula": "Zn2PN3", "space_group": "Cmc2_1", "property": "relaxed structure and ground state", "method": {"name": "SCAN", "program": "VASP 6.6.1", "in_general": "The crystal is relaxed with density functional theory in VASP, a plane-wave PAW code, using SCAN, a meta-GGA functional, with spin. DFT starts from a learned potential's guess (PET-MAD or PET-OMat) where that lies near the starting structure, and from the starting structure too where the guess goes far. A few collinear magnetic orders are tried wherever a moment survives, and the relaxation keeps the starting symmetry unless such an order lowers it. All this is at 0 K, for perfectly ordered crystals, without zero-point energy, spin–orbit coupling, a Hubbard U or long-range dispersion forces. VASP gives the energies, forces and stresses, and our own optimiser moves the atoms and the cell, with the stress corrected for the finite cutoff."}, "structure": {"cell": {"a": 9.305, "b": 5.437, "c": 4.928}, "sites": [["Zn", "8b", 0.1649, 0.1585, 0], ["P", "4a", 0, 0.3404, 0.4864], ["N", "4a", 0, 0.3805, 0.8329], ["N", "8b", 0.1447, 0.1962, 0.4033]], "relaxed_in": "SCAN", "starting_structure": "a calculated one from the Materials Project", "before_relaxation": {"space_group": "Cmc2_1", "cell": {"a": 9.332, "b": 5.45, "c": 4.93}, "sites": [["Zn", "8b", 0.1648, 0.1592, 0], ["P", "4a", 0, 0.3404, 0.4871], ["N", "4a", 0, 0.3821, 0.8326], ["N", "8b", 0.1441, 0.1962, 0.4048]]}}, "values": {"volume_Å3_per_atom": 10.39, "density_g_per_cm3": 5.43, "formation_energy_eV_per_atom": -0.542, "band_gap_eV": 3.09, "least_direct_gap_eV": 3.82, "magnetic_order": "none"}, "notes_on_the_results": {"notes": ["Relaxed Zn₂PN₃: space group Cmc2_1, 12 atoms in the primitive cell, 10.39 Å³ per atom, 5.43 g/cm³", "Neighbours: Zn has 4 N (2 at 2.00, 1 at 2.01 and 1 at 2.12 Å) [ZnN₄ tetrahedron, angles 105 to 114°]. P has 4 N (2 at 1.61, 1 at 1.70 and 1 at 1.72 Å). N1 has 2 P at 1.70 and 1.72 Å (124° apart) and 2 Zn at 2.12 Å. N2 has 1 P at 1.61 Å and 3 Zn (2 at 2.00 and 1 at 2.01 Å). The shortest Zn–Zn distance is 3.01 Å.", "Formation energy: −0.542 eV per atom, from hcp Zn (space group P6_3/mmc), black P (space group Cmce; measured enthalpies usually start from red P or else from white P, which lies higher) and N₂ molecules.", "Magnetism: no moments survive from a start with parallel spins.", "Band gap (SCAN): 3.09 eV, indirect, from a point near k = (0, 0.67, 0) to Γ. The least direct gap is 3.82 eV, at Γ. Here k is in the reciprocal axes of the conventional cell."]}, "run_times": {"this_calculation": ["VASP, SCAN single point, 2 runs (12 atoms): 2.6 min (48 k-points, spin-polarised, light settings) and 4.7 min (144 k-points) on 4 vCPUs (AMD EPYC).", "The learned potential PET-OMat, finite-difference Hessian to precondition DFT's relaxation (12 atoms): 9 s on 4 vCPUs (Intel Xeon).", "VASP, SCAN relaxation (12 atoms, 48 k-points, 4 steps): 4.1 min on 16 vCPUs (AMD EPYC).", "VASP, SCAN single point with band energies (12 atoms, 72 k-points, bands at 129 k-points): 3.9 min on 16 vCPUs (Intel Xeon).", "Together these used 2.6 vCPU-hours."]}}